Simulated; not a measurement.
{"series": "Ions by the loss of NEtMe from ZrClₙ(NEtMe), in the gas", "what_changes": "the number of Cl ligands, n", "about": "These values are gathered from the members' own records, and the series may have further members that aren't given here. A pair of members is compared in the methods that have both. The methods disagree on it if two put it in opposite orders, each by more than any stated margin, and it's otherwise too close to tell if one is within that margin. Signs are counted likewise. A percentage is null where the mean size is within the margin. Agreement between methods doesn't show that they're right.", "quantities": [{"quantity": "the threshold at 0 K of dissociative attachment, with the electron on what is lost, in eV", "methods_and_checks": ["A threshold is the least energy that an electron has to bring for the parts at rest, with no barrier or resonance calculated, and a negative one means that the step gives out energy. Single points in PySCF, in a triple-zeta basis with diffuse functions (quadruple zeta for CCSD(T)), on ωB97X-D3(BJ) structures, with a shared spin–orbit shift and, unless the value is vertical, zero-point energy. A member may never have been made. Each ion has the lowest form that any start reached. Other isomers weren't searched for, and may lie lower. Thresholds of attachment aren't checked against measurements."], "members": [{"member": "e⁻ + Zr(NEtMe) → Zr + NEtMe⁻", "note": "The methods disagree on the spin of Zr(NEtMe): the quartet is lower in PBE0-D3(BJ) and r²SCAN-D4, by up to 0.09 eV. The relaxed Zr(NEtMe) is taken as the doublet in every method. One determinant may give only part of the spin–orbit lowering of the free Zr, so thresholds that produce it may be too high.", "ωB97M-V": 2.82, "PBE0-D3(BJ)": 2.98, "r²SCAN-D4": 2.88, "B2GP-PLYP-D3(BJ)": 2.94, "CCSD(T)": 2.98}, {"member": "e⁻ + ZrCl2(NEtMe) → ZrCl2 + NEtMe⁻", "ωB97M-V": 3.51, "PBE0-D3(BJ)": 3.51, "r²SCAN-D4": 3.44, "B2GP-PLYP-D3(BJ)": 3.65, "CCSD(T)": 3.63}, {"member": "e⁻ + ZrCl3(NEtMe) → ZrCl3 + NEtMe⁻", "ωB97M-V": 3.27, "PBE0-D3(BJ)": 3.28, "r²SCAN-D4": 3.2, "B2GP-PLYP-D3(BJ)": 3.46}], "agreement": {"margin": 0.05, "all methods": {"on_each_member's_sign": {"agree": 3, "disagree": 0}, "on_each_pair's_order": {"agree": 3, "disagree": 0}}, "PBE0-D3(BJ) against ωB97M-V": {"on_each_member's_sign": {"agree": 3, "disagree": 0}, "on_each_pair's_order": {"agree": 3, "disagree": 0}, "mean_difference": 0.0567, "mean_absolute_difference_as_percent_of_the_mean_size": 1.8, "mean_absolute_difference_in_changes_between_members_as_percent_of_their_mean_size": 23.2}, "r²SCAN-D4 against ωB97M-V": {"on_each_member's_sign": {"agree": 3, "disagree": 0}, "on_each_pair's_order": {"agree": 3, "disagree": 0}, "mean_difference": -0.0267, "mean_absolute_difference_as_percent_of_the_mean_size": 2.1, "mean_absolute_difference_in_changes_between_members_as_percent_of_their_mean_size": 18.8}, "B2GP-PLYP-D3(BJ) against ωB97M-V": {"on_each_member's_sign": {"agree": 3, "disagree": 0}, "on_each_pair's_order": {"agree": 3, "disagree": 0}, "mean_difference": 0.15, "mean_absolute_difference_as_percent_of_the_mean_size": 4.7, "mean_absolute_difference_in_changes_between_members_as_percent_of_their_mean_size": 10.1}, "CCSD(T) against ωB97M-V": {"on_each_member's_sign": {"agree": 2, "disagree": 0}, "on_each_pair's_order": {"agree": 1, "disagree": 0}, "mean_difference": 0.14, "mean_absolute_difference_as_percent_of_the_mean_size": 4.4, "mean_absolute_difference_in_changes_between_members_as_percent_of_their_mean_size": 5.8}}}, {"quantity": "the threshold at 0 K of dissociative ionisation, in eV", "methods_and_checks": ["A threshold is the least energy that an electron has to bring for the parts at rest, with no barrier or resonance calculated, and a negative one means that the step gives out energy. Single points in PySCF, in a triple-zeta basis with diffuse functions (quadruple zeta for CCSD(T)), on ωB97X-D3(BJ) structures, with a shared spin–orbit shift and, unless the value is vertical, zero-point energy. A member may never have been made. Each ion has the lowest form that any start reached. Other isomers weren't searched for, and may lie lower. The check that follows covers only the members that are marked as within it. On 16 measured thresholds of dissociative ionisation (of halomethanes, three hydrides and three carbonyls), ωB97M-V is off by a mean of 0.25 eV (2.1%), which passes the limit of 3% that was set beforehand, as do its trends."], "members": [{"member": "e⁻ + Zr(NEtMe) → Zr⁺ + NEtMe + 2 e⁻", "note": "The methods disagree on the spin of Zr(NEtMe): the quartet is lower in PBE0-D3(BJ) and r²SCAN-D4, by up to 0.09 eV. The relaxed Zr(NEtMe) is taken as the doublet in every method. One determinant may give only part of the spin–orbit lowering of the free Zr⁺, so thresholds that produce it may be too high.", "ωB97M-V": 9.94, "PBE0-D3(BJ)": 9.8, "r²SCAN-D4": 9.74, "B2GP-PLYP-D3(BJ)": 10.03, "CCSD(T)": 10.23}, {"member": "e⁻ + ZrCl2(NEtMe) → ZrCl2⁺ + NEtMe + 2 e⁻", "ωB97M-V": 11.28, "PBE0-D3(BJ)": 11.22, "r²SCAN-D4": 11.15, "B2GP-PLYP-D3(BJ)": 11.45, "CCSD(T)": 11.52}, {"member": "e⁻ + ZrCl3(NEtMe) → ZrCl3⁺ + NEtMe + 2 e⁻", "ωB97M-V": 11.72, "PBE0-D3(BJ)": 11.59, "r²SCAN-D4": 11.47, "B2GP-PLYP-D3(BJ)": 11.85}], "agreement": {"margin": 0.05, "all methods": {"on_each_member's_sign": {"agree": 3, "disagree": 0}, "on_each_pair's_order": {"agree": 3, "disagree": 0}}, "PBE0-D3(BJ) against ωB97M-V": {"on_each_member's_sign": {"agree": 3, "disagree": 0}, "on_each_pair's_order": {"agree": 3, "disagree": 0}, "mean_difference": -0.11, "mean_absolute_difference_as_percent_of_the_mean_size": 1.0, "mean_absolute_difference_in_changes_between_members_as_percent_of_their_mean_size": 4.5}, "r²SCAN-D4 against ωB97M-V": {"on_each_member's_sign": {"agree": 3, "disagree": 0}, "on_each_pair's_order": {"agree": 3, "disagree": 0}, "mean_difference": -0.193, "mean_absolute_difference_as_percent_of_the_mean_size": 1.8, "mean_absolute_difference_in_changes_between_members_as_percent_of_their_mean_size": 6.7}, "B2GP-PLYP-D3(BJ) against ωB97M-V": {"on_each_member's_sign": {"agree": 3, "disagree": 0}, "on_each_pair's_order": {"agree": 3, "disagree": 0}, "mean_difference": 0.13, "mean_absolute_difference_as_percent_of_the_mean_size": 1.2, "mean_absolute_difference_in_changes_between_members_as_percent_of_their_mean_size": 4.5}, "CCSD(T) against ωB97M-V": {"on_each_member's_sign": {"agree": 2, "disagree": 0}, "on_each_pair's_order": {"agree": 1, "disagree": 0}, "mean_difference": 0.265, "mean_absolute_difference_as_percent_of_the_mean_size": 2.5, "mean_absolute_difference_in_changes_between_members_as_percent_of_their_mean_size": 3.7}}}, {"quantity": "the threshold at 0 K of dissociative attachment, with the electron on what remains, in eV", "methods_and_checks": ["A threshold is the least energy that an electron has to bring for the parts at rest, with no barrier or resonance calculated, and a negative one means that the step gives out energy. Single points in PySCF, in a triple-zeta basis with diffuse functions (quadruple zeta for CCSD(T)), on ωB97X-D3(BJ) structures, with a shared spin–orbit shift and, unless the value is vertical, zero-point energy. A member may never have been made. Each ion has the lowest form that any start reached. Other isomers weren't searched for, and may lie lower. Thresholds of attachment aren't checked against measurements."], "members": [{"member": "e⁻ + Zr(NEtMe) → Zr⁻ + NEtMe", "note": "The methods disagree on the spin of Zr(NEtMe): the quartet is lower in PBE0-D3(BJ) and r²SCAN-D4, by up to 0.09 eV. The relaxed Zr(NEtMe) is taken as the doublet in every method. One determinant may give only part of the spin–orbit lowering of the free Zr⁻, so thresholds that produce it may be too high.", "ωB97M-V": 3.09, "PBE0-D3(BJ)": 2.87, "r²SCAN-D4": 2.71, "B2GP-PLYP-D3(BJ)": 3.31, "CCSD(T)": 3.3}, {"member": "e⁻ + ZrCl2(NEtMe) → ZrCl2⁻ + NEtMe", "ωB97M-V": 2.52, "PBE0-D3(BJ)": 2.73, "r²SCAN-D4": 2.62, "B2GP-PLYP-D3(BJ)": 2.75, "CCSD(T)": 2.68}, {"member": "e⁻ + ZrCl3(NEtMe) → ZrCl3⁻ + NEtMe", "note": "The methods disagree on the spin of ZrCl3⁻: the triplet is lower in PBE0-D3(BJ), by up to 0.02 eV. The relaxed ZrCl3⁻ is taken as the singlet in every method. In the reference determinant of B2GP-PLYP-D3(BJ), ZrCl3⁻ is a mixture of spins (⟨S²⟩ is 0.62, against 0.00 for a pure singlet), which makes B2GP-PLYP-D3(BJ) less sure.", "ωB97M-V": 2.41, "PBE0-D3(BJ)": 2.49, "r²SCAN-D4": 2.42, "B2GP-PLYP-D3(BJ)": 2.73}], "agreement": {"margin": 0.05, "all methods": {"on_each_member's_sign": {"agree": 3, "disagree": 0}, "on_each_pair's_order": {"agree": 2, "disagree": 0, "too_close_to_tell": 1}}, "PBE0-D3(BJ) against ωB97M-V": {"on_each_member's_sign": {"agree": 3, "disagree": 0}, "on_each_pair's_order": {"agree": 3, "disagree": 0}, "mean_difference": 0.0233, "mean_absolute_difference_as_percent_of_the_mean_size": 6.4, "mean_absolute_difference_in_changes_between_members_as_percent_of_their_mean_size": 63.2}, "r²SCAN-D4 against ωB97M-V": {"on_each_member's_sign": {"agree": 3, "disagree": 0}, "on_each_pair's_order": {"agree": 3, "disagree": 0}, "mean_difference": -0.09, "mean_absolute_difference_as_percent_of_the_mean_size": 6.1, "mean_absolute_difference_in_changes_between_members_as_percent_of_their_mean_size": 70.6}, "B2GP-PLYP-D3(BJ) against ωB97M-V": {"on_each_member's_sign": {"agree": 3, "disagree": 0}, "on_each_pair's_order": {"agree": 2, "disagree": 0, "too_close_to_tell": 1}, "mean_difference": 0.257, "mean_absolute_difference_as_percent_of_the_mean_size": 9.6, "mean_absolute_difference_in_changes_between_members_as_percent_of_their_mean_size": 14.7}, "CCSD(T) against ωB97M-V": {"on_each_member's_sign": {"agree": 2, "disagree": 0}, "on_each_pair's_order": {"agree": 1, "disagree": 0}, "mean_difference": 0.185, "mean_absolute_difference_as_percent_of_the_mean_size": 6.6, "mean_absolute_difference_in_changes_between_members_as_percent_of_their_mean_size": 8.8}}}]}